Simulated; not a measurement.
{"formula": "K3LaP2S8", "space_group": "P2_1/c", "property": "band gap", "method": {"name": "HSE06, without phonons or spin–orbit coupling, but for the values that name the coupling", "program": "dft", "known_error": "In our tests on 150 semiconductors to which it gave 1 to 4 eV, HSE06 missed the measured gap by 0.3 eV on average, and was up to about 1 eV too narrow in ionic ones."}, "notes": ["Coordinates of k are in the reciprocal axes of the conventional cell."], "values": {"band_gap_eV": 3.46, "gap_type": "direct", "valence_top_at": "zone-boundary point k = (0.5, 0, −0.5)", "conduction_bottom_at": "zone-boundary point k = (0.5, 0, −0.5)", "least_direct_gap_eV": 3.46, "band_gap_with_spin_orbit_eV": 3.46}, "structure": {"cell": {"a": 9.12, "b": 16.948, "c": 9.411, "beta": 90.95}, "sites": [["K", "4e", 0.1183, 0.211, 0.3716], ["K", "4e", 0.2288, 0.0262, 0.9833], ["K", "4e", 0.3819, 0.7033, 0.6252], ["La", "4e", 0.2739, 0.5143, 0.0309], ["P", "4e", 0.0225, 0.6008, 0.7739], ["P", "4e", 0.4893, 0.105, 0.2502], ["S", "4e", 0.0376, 0.0197, 0.313], ["S", "4e", 0.0645, 0.6282, 0.5712], ["S", "4e", 0.1615, 0.6601, 0.9089], ["S", "4e", 0.189, 0.1309, 0.6808], ["S", "4e", 0.2931, 0.6223, 0.283], ["S", "4e", 0.3655, 0.1749, 0.126], ["S", "4e", 0.4523, 0.5153, 0.7431], ["S", "4e", 0.4578, 0.1288, 0.4625]], "relaxed_in": "r²SCAN+rVV10", "starting_structure": "a measured one from the Crystallography Open Database"}, "ground_state": {"method": "r²SCAN+rVV10", "program": "dft", "energy_above_hull_meV_per_atom": 0, "band_gap_eV": 2.71, "magnetic_order": "none"}, "notes_on_the_results": {"notes": ["Spin–orbit coupling doesn't change the gap in r²SCAN on this structure, and so is taken not to change HSE06's."]}, "run_times": {"this_property": ["HSE06 single point with band energies (56 atoms, 4 k-points, bands at 7 k-points): 75 s on 32 vCPUs (Intel Xeon).", "r²SCAN single point, 2 runs (56 atoms): 16 s (8 k-points) and 29 s (36 k-points) on 16 vCPUs (Intel Xeon).", "r²SCAN single point with band energies, 4 runs (56 atoms, 8 k-points): from 27 s (bands at 15 k-points) to 1.9 min (bands at 50 k-points) on 16 vCPUs (Intel Xeon), summing to 4.3 min.", "r²SCAN+SOC single point with band energies (56 atoms, 8 k-points, with a search for the band edges over many further k-points): 2.4 min on 16 vCPUs (Intel Xeon).", "Together these used 2.7 vCPU-hours.", "Of these, the runs added for a study of the band edges with spin–orbit coupling (methods run: r²SCAN, r²SCAN+SOC) used 2.0 vCPU-hours.", "A calculation may also rest on runs that weren't added for it."]}}